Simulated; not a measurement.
{"formula": "BaSrZn", "space_group": "I4mm", "property": "optical response and colour of a metal", "method": {"name": "r²SCAN", "program": "dft", "known_error": "In our tests on 21 metals, its reflectance near 633 nm missed the measured one by 4 percentage points in the median, but by 19 to 28 in copper, TiN and AuAl₂, and in an earlier test by 38 in VN."}, "notes": ["The spectrum is that of independent particles, without local fields or spin–orbit coupling. The free electrons' damping isn't calculated, but taken as 0.1 eV. The transitions between bands are smeared by 0.1 eV, and their lifetimes, which would smooth peaks and dips, are left out.", "A reflectance is a flat surface's at normal incidence, and the colour is that of its mirror reflection in daylight. They and ε are means over polarisations. The film is free-standing and has that mean ε, and the sunlight is AM1.5G. The sphere is far smaller than the wavelength, and a value for a range is a mean over photon energy. The dip is the lowest clear local minimum from 390 to 750 nm, and its place is only rough.", "These are the figures of the magnetic order that is given, and can change much with that order. The plasma energy and colour can be far off if the moments are false. Local fields would change ε most for light polarised perpendicular to its layers.", "The lowest plasmon is taken as the first energy at which ε₁ rises through zero with an ε₂ under 2, or under 5 if that zero is sharp. The strongest peak of energy loss can lie far higher. Over 8 eV ε₁ often grazes zero, so the plasmon can be many eV wide, and another zero could have counted. Its energy hasn't been tested against measurement."], "caution": "The crystal's structure or ground state is in some doubt; see the notes after the results.", "structure": {"cell": {"a": 4.053, "c": 14.875}, "sites": [["Ba", "2a", 0, 0, 0], ["Sr", "2a", 0, 0, 0.2548], ["Zn", "2a", 0, 0, 0.6352]], "relaxed_in": "r²SCAN", "starting_structure": "a calculated one from the Open Quantum Materials Database"}, "values": {"unscreened_plasma_energy_of_free_electrons_eV": 3.18, "least_unscreened_plasma_energy_over_polarisations_eV": 2.92, "polarisation_of_plasmon_and_onset": "across c", "lowest_plasmon_eV": 8.23, "interband_onset_eV": null, "reflectance_percent": {"450 nm": 47, "550 nm": 64, "633 nm": 64, "650 nm": 62}, "permittivity_at_633_nm": {"ε1": -8.7, "ε2": 12}, "dip_in_reflectance": {"wavelength_nm": 740, "reflectance_percent": 56}, "interband_ε2": {"0.5 eV": 40, "0.75 eV": 44, "1 eV": 27, "1.25 eV": 18, "1.5 eV": 14, "2 eV": 11, "3 eV": 4.3, "5 eV": 3.3}, "plasmonic_quality_−ε1/ε2_at_633_nm": 0.74, "colour_CIELAB": {"L*": 83, "a*": -1, "b*": 14, "C*": 14}, "sunlight_absorbed_by_an_opaque_piece_percent": 40, "daylight_through_a_10_nm_film_percent": 48, "width_of_hyperbolic_range_eV": 0.0, "absorption_of_a_small_sphere_in_water_um2_per_um3": {"400 to 700 nm": 44, "700 to 1350 nm": 8.0}, "mean_interband_ε2_from_800_to_2500_nm": 29}, "ground_state": {"method": "r²SCAN", "program": "dft", "energy_above_hull_meV_per_atom": 4, "magnetic_order": "ferromagnetic", "kind_of_order_is_decided_in_this_method": false}, "notes_on_the_results": {"notes": ["The free electrons' plasma energy is 3.18 eV (3.3 across c and 2.9 along c). The plasmon is given for light polarised across c, where the crystal conducts best. That polarisation's ε₁ first rises through zero at 0.48 eV, but with an ε₂ of 49 that is too damped to count as a plasmon. The lowest zero that is sharp, or has little loss, is the plasmon at 8.23 eV.", "Up to 8 eV, the mean ε₂ of the transitions between bands has a local peak of 49 at 0.6 eV. For light polarised across c, the ε₂ of the transitions between bands is already over 1 at 0.3 eV, the lowest energy that is looked at, so no onset is given. A clear window, in which it stays under 1 just above the plasmon, is looked for only where the plasmon lies under 5 eV.", "At 633 nm, by axis, ε is −10 + 12i across c and −5.2 + 12i along c. Depending on the polarisation, it reflects 68% across c and 56% along c, a contrast of 12 points.", "The absorption of a small sphere of it in water has no strong, clear peak between 0.5 and 5 eV, but rises to 126 μm² per μm³ by 5 eV. The sphere's plasmon needs ε₁ near −3.5 and a small ε₂.", "From 3.69 eV to 4.38 eV, ε₁ is negative for one polarisation and positive for another, and that is the widest of several such stretches. But to count as hyperbolic it has to be larger in size than ε₂ in both, and no such range is 0.05 eV wide. Within that stretch it comes nearest at 4.18 eV, where ε is −0.80 + 4.0i across c and 0.80 + 4.0i along c.", "The remaining notes are on the crystal's structure and ground state.", "The magnetic order is undecided, since no order with opposed spins was tried. DFT often gives a metal weak moments that the real one lacks, so this one's may not be real."]}, "run_times": {"this_property": ["r²SCAN single point with independent-particle optics (3 atoms, 1,728 k-points, 60 bands, k·p interpolation between the k-points, spin-polarised): 2.8 min on 4 vCPUs (AMD EPYC)."]}}